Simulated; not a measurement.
{"formula": "Ba3GaAs3", "space_group": "Pnma", "property": "Bader charges", "method": {"name": "r²SCAN+rVV10, with Bader's analysis of the density", "program": "our DFT code", "known_error": "In our tests on over 100 crystals, our DFT code's and VASP's mean charges of an element differed by 0.01 e in the median, and by about 0.3 e at most, in perchlorates, where our DFT code's match a calculation with all the electrons."}, "notes": ["Sites are numbered by element in the order of the structure's list, and are given only where an element's atoms differ by 0.05 e or more.", "A Bader charge is not an oxidation state: in a salt it's usually smaller, and in an alloy it also counts how the atoms share the space.", "Our own script averages the atoms' charges, and gives any maximum of the density on a bond between two like atoms of a non-metal or metalloid to those atoms."], "caution": "The crystal's structure or ground state is in some doubt; see the notes after the results.", "structure": {"cell": {"a": 13.37, "b": 19.954, "c": 6.804}, "sites": [["Ba", "4c", 0.0207, 0.25, 0.1626], ["Ba", "4c", 0.2314, 0.25, 0.6863], ["Ba", "8d", 0.0106, 0.0754, 0.7747], ["Ba", "8d", 0.2342, 0.0749, 0.3126], ["Ga", "8d", 0.1275, 0.6649, 0.5174], ["As", "4c", 0.2714, 0.25, 0.2074], ["As", "4c", 0.4769, 0.25, 0.8259], ["As", "8d", 0.0171, 0.5912, 0.7257], ["As", "8d", 0.2401, 0.5922, 0.3091]], "relaxed_in": "r²SCAN+rVV10", "starting_structure": "a measured one from the Crystallography Open Database"}, "values": {"mean_charges_e": {"Ba": 1.32, "Ga": 0.5, "As": -1.49}, "charges_of_unlike_sites_e": {"As1": -1.35, "As2": -1.36, "As3": -1.56, "As4": -1.56}, "mean_basin_volumes_Å3": {"Ba": 29.8, "Ga": 15.6, "As": 40.7}}, "ground_state": {"method": "r²SCAN+rVV10", "program": "our DFT code", "energy_above_hull_meV_per_atom": 0, "magnetic_order": "none"}, "notes_on_the_results": {"notes": ["The remaining notes are on the crystal's structure and ground state.", "At its size, the gap in r²SCAN+rVV10 is typically 20 to 40% too narrow, by our tests, and can be under half the real one."]}, "run_times": {"this_property": ["Our DFT code, r²SCAN+rVV10 single point with Bader charges (56 atoms, 30 k-points): 2.1 min on 16 vCPUs (AMD EPYC)."]}}